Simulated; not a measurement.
{"formula": "La4BiSbN", "space_group": "Cmcm", "property": "electric field gradients and quadrupole couplings", "method": {"name": "r²SCAN+rVV10", "program": "dft", "known_error": "In our tests on 74 crystals, none a known magnet or with a U, 83 quadrupole couplings lay typically 10% from the measured ones, but small ones can be far off, and in four salts with nearly degenerate d orbitals Fe's Mössbauer splittings were mostly 1.6 to 3 times too large."}, "notes": ["The gradients are for atoms at rest. Vzz is the tensor's principal value of largest size. A coupling is the size of eQVzz/h, for the isotope's tabulated quadrupole moment Q (Stone, IAEA, INDC(NDS)-0833, 2021, and for Bi arXiv:2503.19488). A site's number counts its element's sites in the structure's order. The gradients are calculated with harder PAW data than usual, which can change the gradients at elements other than Bi by about a tenth.", "Spin–orbit coupling is left out, which can move the gradients at and beside Bi and Sb. In our tests it moved some heavy elements' by next to nothing, and Bi's in Bi₂Se₃ by over half.", "The gradients are those of the magnetic state, whose order, uneven filling of the orbitals or slight distortion can give a site a gradient or an asymmetry that the structure's symmetry forbids. Where it makes a site's atoms differ, the largest is given. An NQR line leaves out the hyperfine field of that order, which would split it.", "The remaining notes are on the crystal's structure and ground state.", "r²SCAN+rVV10 can give a metal moments that are too large, or that the real one lacks, and can choose the wrong order."], "caution": "Some of these results are doubtful; see the notes after them.", "values": {"sites": {"La1": {"Vzz_1e21_V_per_m2": 1.33, "asymmetry": 0.89, "isotope": "139La", "quadrupole_coupling_size_MHz": 6.63, "highest_NQR_line_MHz": 1.3}, "La2": {"Vzz_1e21_V_per_m2": -14.7, "asymmetry": 0.06, "isotope": "139La", "quadrupole_coupling_size_MHz": 73.4, "highest_NQR_line_MHz": 15.7}, "La3": {"Vzz_1e21_V_per_m2": -29.6, "asymmetry": 0.4, "isotope": "139La", "quadrupole_coupling_size_MHz": 148, "highest_NQR_line_MHz": 31.1}, "Bi": {"Vzz_1e21_V_per_m2": -12.4, "asymmetry": 0.55, "Vzz_axis": "along c (towards a neighbouring La)", "isotope": "209Bi", "quadrupole_coupling_size_MHz": 126, "highest_NQR_line_MHz": 20.5}, "Sb": {"Vzz_1e21_V_per_m2": 5.56, "asymmetry": 0.46, "isotope": "121Sb", "quadrupole_coupling_size_MHz": 73.0, "highest_NQR_line_MHz": 21.1}, "N": {"Vzz_1e21_V_per_m2": 2.06, "asymmetry": 0.08, "isotope": "14N", "quadrupole_coupling_size_MHz": 1.02, "highest_NQR_line_MHz": 0.782}}}, "structure": {"cell": {"a": 6.775, "b": 18.16, "c": 6.765}, "sites": [["La", "4c", 0, 0.0672, 0.25], ["La", "4c", 0, 0.4173, 0.25], ["La", "8d", 0.25, 0.25, 0], ["Bi", "4c", 0, 0.6095, 0.25], ["Sb", "4c", 0, 0.8865, 0.25], ["N", "4c", 0, 0.2875, 0.25]], "relaxed_in": "r²SCAN+rVV10", "starting_structure": "a calculated one from the Alexandria database"}, "ground_state": {"method": "r²SCAN+rVV10", "program": "dft", "energy_above_hull_meV_per_atom": 67, "magnetic_order": "antiferromagnetic"}, "notes_on_the_results": {"notes": ["By Löwdin's projections, Bi's p orbital along the axis of Vzz holds 1.29 electrons, and the two across it 1.27 each on average. These counts move charge from anions to cations, so they compare only between sites with like neighbours, and to about 0.03 electron. In our tests an imbalance of under 0.2 electron followed the gradient poorly.", "At La1, La2, La3, Sb and N, a coarser mesh of k-points may change the gradient by up to a quarter, or by 0.04 × 10²¹ V/m² where it is small.", "Where the asymmetry is near 1, Vzz's sign and axis say little."]}, "run_times": {"this_property": ["r²SCAN+rVV10 single point with electric field gradients, 2 runs (28 atoms, spin-polarised, 800 eV cutoff): 4.5 min (72 k-points) and 7.5 min (128 k-points) on 16 vCPUs (AMD EPYC).", "r²SCAN+rVV10 single point (28 atoms, 120 k-points, spin-polarised): 2.5 min on 16 vCPUs (AMD EPYC).", "Together these used 3.9 vCPU-hours."]}}